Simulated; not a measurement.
{"formula": "NiAl", "space_group": "Pmmn", "property": "relaxed structure and formation energy", "method": {"name": "r²SCAN", "program": "dft", "known_error": "On alloys and other crystals with few anions or none in our tests, it missed measured formation enthalpies by 0.05 eV per atom and volumes by 1.5% on average. Its competing phases and elements may have used any of our builds. Put on one zero, their energies agreed within 0.13 meV per atom in nine of ten, but about one magnetic run in fifty ended in another state."}, "notes": ["A learned potential took the relaxation's first steps, and DFT finished it. No distortion of lower symmetry was looked for, except any that an order of spins or orbitals brings, so the crystal may be unstable against one.", "The hull is built from a list of measured and predicted phases of these elements, in the same method. Most of those were relaxed by a learned potential and then loosely by DFT, which in a few left the potential's cell as it was.", "In our tests the cohesive energies of 22 transition metals missed by 0.4 eV per atom on average, and a compound carries its elements' errors in proportion.", "The states at the Fermi level are averaged over about 0.1 eV.", "A label such as Ni1 counts that element's sites, in the structure's order.", "The formation energy is relative to ferromagnetic fcc Ni and fcc Al."], "values": {"formation_energy_eV_per_atom": -0.607, "energy_above_hull_meV_per_atom": 69, "cohesive_energy_eV_per_atom": 4.73, "band_gap_eV": 0.0, "states_at_fermi_level_per_eV_per_atom": 0.45, "unenhanced_sommerfeld_coefficient_mJ_per_K2_per_mol_of_atoms": 1.07, "density_g_per_cm3": 5.99, "volume_Å3_per_atom": 11.88, "magnetic_order": "none", "dimensions_of_bonding": 3, "is_polar": false, "nearest_neighbours_Å": {"Ni–Al": 2.45}, "neighbours": {"Ni1": "8 Al (4 at 2.45 and 4 at 2.48 Å) and 6 Ni (2 at 2.85, 2 at 2.86 and 2 at 2.87 Å)", "Ni2": "7 Al (2 at 2.47, 4 at 2.48 and 1 at 2.50 Å) and 6 Ni at 2.68 to 2.87 Å", "Al1": "8 Ni (4 at 2.47 and 4 at 2.48 Å) and 6 Al (2 at 2.83, 2 at 2.84 and 2 at 2.86 Å)", "Al2": "7 Ni (2 at 2.45, 4 at 2.48 and 1 at 2.50 Å) and 6 Al at 2.73 to 2.86 Å"}, "lowest_mixture_of_other_formulas": [{"formula": "Ni3Al4", "space_group": "Ia-3d", "share_of_atoms": 0.636, "formation_energy_eV_per_atom": -0.654, "structure_is_from": "the Materials Project"}, {"formula": "Ni5Al3", "space_group": "Cmmm", "share_of_atoms": 0.364, "formation_energy_eV_per_atom": -0.559, "structure_is_from": "the Materials Project"}], "energy_above_that_mixture_meV_per_atom": 12}, "measured": ["Measured on NiAl (CsCl structure, Pm-3m): band gap 0 eV (metallic, no gap).", "Measured on NiAl (CsCl type (B2), Pm-3m): density 5.91 g/cm³ (theoretical density).", "Measured on NiAl (B2, Pm-3m): density 5.9 g/cm³ (approximate).", "Measured on NiAl (B2, Pm-3m): density 5.9 g/cm³.", "Measured on NiAl (Pm-3m): formation enthalpy -118.4 kJ/mol.", "Measured on NiAl (B2, Pm-3m): formation enthalpy -120 kJ/mol, or -0.61 eV/atom.", "Measured on NiAl (Pm-3m): formation enthalpy -28.1 kcal/mol (298 K).", "Measured on AlNi (Pm-3m): volume 11.96 Å³/atom (diffraction)."], "structure": {"origin_choice": 2, "cell": {"a": 2.857, "b": 12.336, "c": 4.047}, "sites": [["Ni", "2a", 0.25, 0.25, 0.0933], ["Ni", "4e", 0.25, 0.0865, 0.5962], ["Al", "2b", 0.25, 0.75, 0.4068], ["Al", "4e", 0.25, 0.5889, 0.9037]], "relaxed_in": "r²SCAN", "before_relaxation": {"source": "a calculated one from the Alexandria database", "space_group": "Pmmn", "origin_choice": 2, "cell": {"a": 2.957, "b": 12.323, "c": 4.037}, "sites": [["Ni", "2a", 0.25, 0.25, 0.0888], ["Ni", "4e", 0.25, 0.0873, 0.5945], ["Al", "2b", 0.25, 0.75, 0.4108], ["Al", "4e", 0.25, 0.5889, 0.9066]]}}, "notes_on_the_results": {"notes": ["The crystal lies 69 meV per atom above another structure of this formula, a measured one (COD 9008802) in space group Pm-3m. That structure has a formation energy of −0.676 eV per atom and 11.7 Å³ per atom, and is listed with 2 atoms in its primitive cell. On its own mesh of k-points, that structure's gap is zero in r²SCAN.", "No lower state came from starting with parallel or opposed spins."]}, "run_times": {"relaxation_and_ground_state": ["The learned potential PET-OMat, first guess at the structure, which DFT may not use (12 atoms): 12 s on 4 vCPUs (AMD EPYC).", "r²SCAN single point, 10 runs (12 atoms): from 13 s (60 k-points, spin-polarised) to 38 s (594 k-points) on 4 vCPUs (Intel Xeon), summing to 4.4 min.", "r²SCAN single point, 2 runs (24 atoms, spin-polarised, light settings): 10 s (108 k-points) and 13 s (147 k-points) on 16 vCPUs.", "r²SCAN relaxation, 2 runs (12 atoms): 6 s (280 k-points, 5 steps) and 14 s (594 k-points, 4 steps) on 16 vCPUs.", "r²SCAN single point with band energies (12 atoms, 336 k-points, bands at 282 k-points): 8 s on 16 vCPUs (AMD EPYC).", "Together these used 32 vCPU-minutes."]}}